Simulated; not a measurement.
{"formula": "Ta5Si", "space_group": "Cmmm", "property": "relaxed structure and formation energy", "method": {"name": "r²SCAN", "program": "dft", "known_error": "On alloys and other crystals with few anions or none in our tests, it missed measured formation enthalpies by 0.05 eV per atom and volumes by 1.5% on average. Its competing phases and elements may have used one too. Put on one zero, their energies agreed within 0.13 meV per atom in nine of ten, but about one magnetic run in fifty ended in another state."}, "notes": ["The values with spin–orbit coupling rest on a further run, with no atom moved. All the others leave it out.", "The hull is built from a list of measured and predicted phases of these elements, in the same method. Most of those were relaxed by a learned potential and then loosely by DFT, which in a few left the potential's cell as it was.", "In our tests the cohesive energies of 22 transition metals missed by 0.4 eV per atom on average, and a compound carries its elements' errors in proportion.", "The states at the Fermi level are averaged over about 0.1 eV.", "A label such as Ta1 counts that element's sites, in the structure's order.", "The formation energy is relative to bcc Ta and diamond Si.", "Our list of phases has no other structure of this formula, so none was compared."], "structure": {"cell": {"a": 4.441, "b": 13.338, "c": 3.486}, "sites": [["Ta", "2a", 0, 0, 0], ["Ta", "4i", 0, 0.3383, 0], ["Ta", "4j", 0, 0.161, 0.5], ["Si", "2c", 0.5, 0, 0.5]], "relaxed_in": "r²SCAN", "before_relaxation": {"source": "a guess, made by putting other elements into a known structure and scaling its cell", "space_group": "Cmmm", "cell": {"a": 4.506, "b": 13.429, "c": 3.415}, "sites": [["Ta", "2a", 0, 0, 0], ["Ta", "4i", 0, 0.3258, 0], ["Ta", "4j", 0, 0.1624, 0.5], ["Si", "2c", 0.5, 0, 0.5]]}}, "values": {"formation_energy_eV_per_atom": -0.162, "energy_above_hull_meV_per_atom": 163, "cohesive_energy_eV_per_atom": 7.57, "band_gap_eV": 0.0, "states_at_fermi_level_per_eV_per_atom": 0.55, "unenhanced_sommerfeld_coefficient_mJ_per_K2_per_mol_of_atoms": 1.29, "density_g_per_cm3": 15.0, "volume_Å3_per_atom": 17.21, "magnetic_order": "none", "formation_energy_with_spin_orbit_eV_per_atom": -0.168, "band_gap_with_spin_orbit_eV": 0.0, "states_at_fermi_level_with_spin_orbit_per_eV_per_atom": 0.56, "dimensions_of_bonding": 3, "is_polar": false, "nearest_neighbours_Å": {"Ta–Si": 2.77, "Ta–Ta": 2.77}, "neighbours": {"Ta1": "10 Ta (4 at 2.77, 4 at 3.10 and 2 at 3.49 Å) and 4 Si at 2.82 Å", "Ta2": "2 Si at 2.77 Å and 12 Ta at 2.82 to 3.49 Å", "Ta3": "12 Ta at 2.77 to 3.49 Å and 2 Si at 3.09 Å", "Si": "12 Ta (4 at 2.77, 4 at 2.82 and 4 at 3.09 Å)"}, "shortest_distances_of_other_pairs_Å": {"Si–Si": 3.49}, "lowest_mixture_of_other_formulas": [{"formula": "Ta3Si", "space_group": "P4_2/n", "share_of_atoms": 0.667, "formation_energy_eV_per_atom": -0.482, "structure_is_from": "the Materials Project"}, {"formula": "Ta", "space_group": "P-42_1m", "share_of_atoms": 0.333, "formation_energy_eV_per_atom": -0.01, "lies_below_the_elements_reference": true, "structure_is_from": "the Materials Project"}], "energy_above_that_mixture_meV_per_atom": 163}, "measured": ["Measured on Ta5Si (hexagonal): density 12.86 g/cm³ (theoretical density).", "Measured on Ta5Si (phase not stated): formation enthalpy -135 kJ/mol (298 K)."], "notes_on_the_results": {"notes": ["DFT reaches this structure both by itself and after a learned potential has taken the relaxation's first steps. No distortion of lower symmetry was looked for, except any that an order of spins or orbitals brings, so the crystal may be unstable against one.", "No lower state came from starting with parallel spins."]}, "run_times": {"relaxation_and_ground_state": ["The learned potential PET-MAD, first guess at the structure, which DFT may not use (6 atoms): 9 s on 4 vCPUs (AMD EPYC).", "r²SCAN single point, 6 runs (6 atoms): from 4 s (320 k-points, light settings) to 13 s (864 k-points) on 4 vCPUs, summing to 45 s.", "r²SCAN relaxation, 2 runs (6 atoms, 6 steps): 7 s (128 k-points) and 11 s (336 k-points) on 4 vCPUs (AMD EPYC).", "r²SCAN single point with band energies (6 atoms, 432 k-points, bands at 358 k-points): 5 s on 16 vCPUs (AMD EPYC).", "r²SCAN single point with density of states (6 atoms, 243 k-points, 1,944-point k-mesh for the density of states): 9 s on 4 vCPUs (Intel Xeon).", "r²SCAN+SOC single point with density of states (6 atoms, 243 k-points, 1,944-point k-mesh for the density of states): 12 s on 16 vCPUs (AMD EPYC).", "Together these used 9.9 vCPU-minutes."]}}